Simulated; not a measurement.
{"formula": "NdTa3O9", "space_group": "P2_1/m", "property": "relaxed structure and formation energy", "method": {"name": "r²SCAN", "program": "our DFT code", "known_error": "On compounds of trivalent lanthanides with 4f in the core in our tests, it missed measured volumes by 1.5% and five formation enthalpies by 0.1 eV per atom on average. Its competing phases and elements may have used any of our builds. Put on one zero, their energies agreed within 0.13 meV per atom in nine of ten, but about one magnetic run in fifty ended in another state."}, "notes": ["The values with spin–orbit coupling rest on a further run, with no atom moved. All the others leave it out. In our tests on six compounds, our DFT code and VASP differed by 0.01 eV per atom on average in the coupling's effect on the formation energy.", "The hull is built from a list of measured and predicted phases of these elements, in the same method. Most of those were relaxed by a learned potential and then loosely by DFT, which in a few left the potential's cell as it was.", "A label such as Ta1 counts that element's sites, in the structure's order.", "The formation energy is relative to double hcp Nd, bcc Ta and O₂ molecules.", "Nd is calculated as trivalent, with its 4f electrons held in the core, so their moment and levels are left out. Its PAW file is pslibrary's, regenerated with an added f projector that was set by agreement with VASP.", "Holding 4f in the core leaves false steps in formation energy from one lanthanide to the next. In our tests against measurement, and relative to La₂O₃, the sesquioxides in plain r²SCAN are bound too weakly by 0.4 eV for each Pr, 0.25 for Nd and 0.1 for Sm, and too strongly by up to 0.1 for Tb to Er and 0.2 for Tm. Gd's and Lu's, with 4f in the valence, are 0.15 and 0.2 too weak on that scale. The steps are smaller in alloys. The energy above the hull mostly cancels these steps. A frozen 4f shell overstates the lanthanides' contraction. In our r²SCAN tests against measured cells, insulators' volumes were typically 2% too large with Pr or Nd and 1 to 2% too small with Dy to Tm, against 0.5% too large with Y, La or Lu.", "The gap in r²SCAN is usually too narrow, but the 4f levels that are left out, above all Pr's and Tb's, can really lie inside a wide gap, and make the real one narrower still.", "Its values with spin–orbit coupling are our DFT code's without it, plus the changes that VASP finds in r²SCAN, since our DFT code can't add it with our PAW files that hold 4f electrons in the core."], "caution": "Some of these results are doubtful; see the notes after them.", "values": {"formation_energy_eV_per_atom": -3.298, "energy_above_hull_meV_per_atom": 0, "band_gap_eV": 3.79, "gap_is_direct": false, "least_direct_gap_eV": 3.95, "density_g_per_cm3": 8.25, "volume_Å3_per_atom": 12.87, "magnetic_order_without_4f_moments": "none", "formation_energy_with_spin_orbit_eV_per_atom": -3.276, "band_gap_with_spin_orbit_eV": 3.72, "least_direct_gap_with_spin_orbit_eV": 3.88, "dimensions_of_bonding": 3, "is_polar": false, "nearest_neighbours_Å": {"Ta–O": 1.84, "Nd–O": 2.44}, "neighbours": {"Nd": "8 O at 2.44 to 2.52 Å [1 more O at 3.31 Å]", "Ta1 and Ta2": "6 O at 1.84 to 2.20 Å [TaO₆ octahedron, uneven bonds, angles 77 to 105°]", "O1 and O6": "2 Ta at 1.84 to 1.99 Å (149 to 151° apart)", "O2, O3 and O4": "2 Ta at 1.96 to 2.02 Å (132 to 153° apart) and 1 Nd at 2.46 to 2.51 Å", "O5": "2 Ta at 2.01 and 2.20 Å (103° apart) and 2 Nd at 2.44 and 2.52 Å"}, "shortest_distances_of_other_pairs_Å": {"Ta–Ta": 3.3, "Nd–Ta": 3.5, "Nd–Nd": 3.95}, "lowest_mixture_of_other_formulas": [{"formula": "NdTa7O19", "space_group": "P-6c2", "share_of_atoms": 0.692, "formation_energy_eV_per_atom": -3.201, "structure_is_from": "the Materials Project"}, {"formula": "NdTaO4", "space_group": "P2/c", "share_of_atoms": 0.308, "formation_energy_eV_per_atom": -3.498, "structure_is_from": "the Materials Project"}], "energy_above_that_mixture_meV_per_atom": -5}, "measured": ["Measured at an unlisted temperature: a = 5.384 Å, b = 7.550 Å, c = 8.191 Å and β = 92.46° (Schaffrath et al., Zeitschrift für anorganische und allgemeine Chemie 565, 54, 1988; COD 1540896). The relaxed volume is 0.6% larger. In the measured cell, the relaxed fractional coordinates put every atom within 0.08 Å of its measured place.", "Measured: volume 12.79 Å³/atom (diffraction)."], "structure": {"cell": {"a": 5.404, "b": 7.546, "c": 8.217, "beta": 92.43}, "sites": [["Nd", "2e", 0.0333, 0.25, 0.4341], ["Ta", "2a", 0, 0, 0], ["Ta", "4f", 0.4739, 0.0073, 0.6992], ["O", "2e", 0.0866, 0.25, 0.9842], ["O", "2e", 0.3523, 0.25, 0.6608], ["O", "2e", 0.441, 0.25, 0.3116], ["O", "4f", 0.1544, 0.5558, 0.7869], ["O", "4f", 0.2662, 0.5377, 0.467], ["O", "4f", 0.3179, 0.5495, 0.1217]], "relaxed_in": "r²SCAN", "before_relaxation": {"source": "a measured one from the Crystallography Open Database", "space_group": "P2_1/m", "cell": {"a": 5.384, "b": 7.55, "c": 8.191, "beta": 92.46}, "sites": [["Nd", "2e", 0.0335, 0.25, 0.4356], ["Ta", "2a", 0, 0, 0], ["Ta", "4f", 0.4735, 0.0072, 0.6993], ["O", "2e", 0.0913, 0.25, 0.9784], ["O", "2e", 0.3511, 0.25, 0.6618], ["O", "2e", 0.4384, 0.25, 0.3208], ["O", "4f", 0.1537, 0.559, 0.7864], ["O", "4f", 0.2653, 0.5348, 0.4694], ["O", "4f", 0.3215, 0.549, 0.1195]]}}, "notes_on_the_results": {"notes": ["A learned potential took the relaxation's first steps, and DFT finished it. Its relaxation looked for no distortion of lower symmetry, except any that an order of spins or orbitals brings. A separate calculation of its harmonic phonons, in the same method, gave an imaginary mode. That may mean that the crystal would distort at 0 K. These values are for the structure as given.", "Through its 8 O, Nd shares edges with 2 Nd and 6 Ta, and corners with 4 Ta. Through its 6 O, Ta1 shares corners with 2 Nd and 6 Ta (Ta–O–Ta 132 to 151°). Through its 6 O, Ta2 shares edges with 3 Nd and 1 Ta, and corners with 1 Nd and 4 Ta (Ta–O–Ta 132 to 153°).", "Learned potentials relaxed some other structures of this formula and put them higher, and DFT didn't calculate them, so one may still be lower. The nearest is in space group P-1, and is estimated to lie about 20 meV per atom higher.", "The relaxed crystal is itself among the listed phases, one from the Materials Project, and the Materials Project or the COD lists a sample in its space group.", "No moments survive from a start with parallel spins.", "The band gap is indirect, from a point near k = (0.16, 0.35, −0.15) to the zone-boundary point k = (0, 0, 0.5). The least direct gap lies at the zone-boundary point k = (0, 0, 0.5). Here k is in the reciprocal axes of the conventional cell.", "In VASP's r²SCAN, the gap with spin–orbit coupling is 3.72 eV, against 3.79 eV without it."]}, "run_times": {"relaxation_and_ground_state": ["The learned potential PET-OMat, first guess at the structure, which DFT may not use (26 atoms): 12 s on 4 vCPUs (AMD EPYC).", "Our DFT code, r²SCAN single point, 2 runs (26 atoms): 23 s (24 k-points, spin-polarised) and 23 s (112 k-points) on 4 vCPUs (Intel Xeon).", "Our DFT code, r²SCAN relaxation (26 atoms, 24 k-points, 6 steps): 13 s on 4 vCPUs (AMD EPYC 9R05).", "Our DFT code, r²SCAN single point with band energies, 2 runs (26 atoms, 24 k-points): 10 s (bands at 15 k-points) and 28 s (bands at 74 k-points) on 4 vCPUs (AMD EPYC 9R45).", "Our DFT code, r²SCAN single point with band energies (26 atoms, 24 k-points, bands at 35 k-points): 6 s on 16 vCPUs (AMD EPYC)."]}}